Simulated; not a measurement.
{"material": "amorphous MgSiO₃ on Si", "family": "amorphous insulators on silicon, germanium and other cubic channels", "design": {"channel": "Si", "host": "Mg", "guest": "Si", "share": 0.5, "nitrogen": 0}, "what": "one periodic stack of amorphous MgSiO₃ and Si(001), with two interfaces", "formula": "Mg27O97Si115", "method": "A stack is periodic, with two abrupt interfaces on Si(001), and has no native oxide, interlayer, hydrogen or fixed charge. The insulator has just enough extra anions to take the electrons of the faces' cut bonds. The insulator was melted and quenched between the faces by the learned potential PET-MAD, with every mass set to 25 u, under restraints that keep the channel whole, its back bonds free of anions, the anions apart and the film unpolarised. Then r²SCAN relaxed it for up to about eight steps at one k-point, with the channel's inner planes held, and lined up the two sides by the potentials at their atoms. The insulator's edges are medians over 6 cells of the glass alone, which PET-MAD quenched and r²SCAN relaxed. They are from PBE0 with 1/ε∞ of exact exchange, in one snapshot of PET-MAD's zero-point and 300 K vibrations. The channel's edges are HSE06's at r²SCAN's lattice, with the valence edge raised as spin–orbit coupling raises r²SCAN's. The code is our DFT code, but for the channel's lattice and spin–orbit shift and the glass's ε∞, which are VASP's.", "check_against_measurements": {"summary": "This method failed its check, against internal photoemission from one group on 12 channels and photoemission from seven groups on silicon. Between channels, a change in the insulator's conduction edge over the channel's valence edge was 0.68 eV off (root mean square), where 0.5 was allowed and predicting no change gives 0.70. A change of insulator was 0.69 eV off for electrons, against 0.64, and 0.87 for holes, against 0.92. Without silica, both were about twice as far off as predicting no change. Against internal photoemission, the conduction edges of insulators other than silica lay 0.5 eV too low on silicon, on average, and 0.5 eV too high on germanium. Barriers for holes were 0.7 eV too high on average, and Al₂O₃'s and HfO₂'s on silicon 0.9 to 2.3 eV too high. Nine of the alloy channels weren't compared, SiGe among them. The channel's gap, which the barrier for electrons subtracts, is unchecked, as are the density, the permittivity and the bonds.", "properties": {}}, "caveats": ["The potential feels no long-range field, and it sets where the ions near the interface end up, and so the interface's dipole. Melting eight pairs again in r²SCAN moved their mean barriers by up to 0.7 eV, and the standard errors leave that out.", "A stack has a gap if r²SCAN gives it over 0.3 eV at its one k-point. The others are averaged in, and the mean is unsound if they are the majority.", "By our own rule, a cell is partly crystallised if its cations' strongest Bragg peak is over half a perfect crystal's. Glassy ones have 0.15 to 0.4 of it, and some lie between.", "The hybrid's gaps of these glasses can miss those of real films by about 2 eV either way. Silica's is 9.9 eV against a measured 8.9 (Afanas'ev and Stesmans, 2000)."], "against_photoemission": "This very pair wasn't compared. In the check's Si₀.₆Hf₀.₄O₂ on Si, the insulator's conduction edge over the channel's valence edge is 0.28 eV above one group's measured value, and the barrier for holes is 1.22 eV above one group's measured value. In the check's MgO on Si, the insulator's conduction edge over the channel's valence edge is 0.80 eV below one group's measured value, and the barrier for holes is 0.31 eV above what follows from that group's gap of the insulator. In the check's SiO₂ on Si, the insulator's conduction edge over the channel's valence edge is 0.11 eV below the median of 3 series of measurements (whose values span 0.2 eV), and the barrier for holes is 1.13 eV above the median of 5 series of measurements (whose values span 0.5 eV). This design may miss by another amount.", "this_stack": {"electron_barrier_ev": 1.643, "hole_barrier_ev": 5.101, "r2scan_gap_at_one_k_point_ev": 1.247}, "mean_of_all_stacks": {"electron_barrier_ev": 2.163, "hole_barrier_ev": 4.581, "percent_with_a_gap": 90.0}, "partly_crystallised": false, "strongest_bragg_peak_of_the_cations": 0.16, "mean_atom_of_the_channel_faces": {"bonds_to_insulator_anions": 2.062, "bonds_to_insulator_cations": 0.0, "bonds_along_the_face": 0.0, "share_with_under_four_bonds": 0.0}, "largest_force_left_ev_angstrom": 0.087, "quench_ps": 13.8, "structure_from_learned_potential": {"lattice_angstrom": [[10.88, 0.0, 0.0], [0.0, 10.88, 0.0], [0.0, 0.0, 32.444]], "sites_fractional": [["Si", 0.023, 0.0148, 0.4203], ["Si", 0.2283, 0.2265, 0.4171], ["Si", 0.9534, 0.4538, 0.4198], ["Si", 0.2602, 0.7563, 0.4198], ["Si", 0.5403, 0.057, 0.4212], ["Si", 0.7536, 0.2506, 0.4093], ["Si", 0.5232, 0.519, 0.422], ["Si", 0.7262, 0.7335, 0.421], ["Si", 0.1152, 0.3694, 0.3781], ["Si", 0.3807, 0.1304, 0.3772], ["Si", 0.13, 0.8751, 0.3777], ["Si", 0.3747, 0.6195, 0.3796], ["Si", 0.6226, 0.382, 0.3752], ["Si", 0.882, 0.1164, 0.3749], ["Si", 0.6233, 0.8843, 0.3816], ["Si", 0.8712, 0.6218, 0.3805], ["Si", 0.9992, 0.2477, 0.3337], ["Si", 0.2547, 0.0002, 0.3357], ["Si", 0.0002, 0.748, 0.3376], ["Si", 0.2465, 0.4974, 0.3373], ["Si", 0.4999, 0.254, 0.3344], ["Si", 0.749, 0.9963, 0.3355], ["Si", 0.4986, 0.7525, 0.3379], ["Si", 0.7508, 0.5047, 0.3347], ["Si", 0.125, 0.125, 0.2934], ["Si", 0.375, 0.375, 0.2934], ["Si", 0.125, 0.625, 0.2934], ["Si", 0.375, 0.875, 0.2934], ["Si", 0.625, 0.125, 0.2934], ["Si", 0.875, 0.375, 0.2934], ["Si", 0.625, 0.625, 0.2934], ["Si", 0.875, 0.875, 0.2934], ["Si", 0.0, 0.0, 0.2515], ["Si", 0.25, 0.25, 0.2515], ["Si", 0.0, 0.5, 0.2515], ["Si", 0.25, 0.75, 0.2515], ["Si", 0.5, 0.0, 0.2515], ["Si", 0.75, 0.25, 0.2515], ["Si", 0.5, 0.5, 0.2515], ["Si", 0.75, 0.75, 0.2515], ["Si", 0.125, 0.375, 0.2096], ["Si", 0.375, 0.125, 0.2096], ["Si", 0.125, 0.875, 0.2096], ["Si", 0.375, 0.625, 0.2096], ["Si", 0.625, 0.375, 0.2096], ["Si", 0.875, 0.125, 0.2096], ["Si", 0.625, 0.875, 0.2096], ["Si", 0.875, 0.625, 0.2096], ["Si", 0.0, 0.25, 0.1677], ["Si", 0.25, 0.0, 0.1677], ["Si", 0.0, 0.75, 0.1677], ["Si", 0.25, 0.5, 0.1677], ["Si", 0.5, 0.25, 0.1677], ["Si", 0.75, 0.0, 0.1677], ["Si", 0.5, 0.75, 0.1677], ["Si", 0.75, 0.5, 0.1677], ["Si", 0.125, 0.125, 0.1258], ["Si", 0.375, 0.375, 0.1258], ["Si", 0.125, 0.625, 0.1258], ["Si", 0.375, 0.875, 0.1258], ["Si", 0.625, 0.125, 0.1258], ["Si", 0.875, 0.375, 0.1258], ["Si", 0.625, 0.625, 0.1258], ["Si", 0.875, 0.875, 0.1258], ["Si", 0.0009, 0.9963, 0.0809], ["Si", 0.2514, 0.2518, 0.0833], ["Si", 0.9994, 0.4992, 0.0843], ["Si", 0.2517, 0.7544, 0.0824], ["Si", 0.501, 0.9996, 0.0841], ["Si", 0.756, 0.2529, 0.0807], ["Si", 0.4992, 0.5032, 0.0819], ["Si", 0.7491, 0.7563, 0.0836], ["Si", 0.1205, 0.3731, 0.0416], ["Si", 0.3874, 0.1355, 0.042], ["Si", 0.1341, 0.8773, 0.0367], ["Si", 0.3791, 0.6367, 0.0388], ["Si", 0.6399, 0.3953, 0.039], ["Si", 0.8793, 0.1206, 0.0366], ["Si", 0.6173, 0.8728, 0.0414], ["Si", 0.8872, 0.6376, 0.0441], ["Si", 0.035, 0.221, 0.9962], ["Si", 0.2528, 0.0262, 0.9994], ["Si", 0.0262, 0.7277, 0.9957], ["Si", 0.2246, 0.5217, 0.0033], ["Si", 0.5329, 0.2488, 0.0012], ["Si", 0.7181, 0.0202, 0.9988], ["Si", 0.5318, 0.7016, 0.9863], ["Si", 0.7631, 0.5387, 0.9967], ["O", 0.4421, 0.416, 0.819], ["O", 0.7093, 0.7066, 0.5407], ["O", 0.1569, 0.1367, 0.9865], ["O", 0.2462, 0.6271, 0.807], ["O", 0.2707, 0.0903, 0.7067], ["O", 0.9407, 0.668, 0.84], ["O", 0.0653, 0.6509, 0.6714], ["O", 0.8376, 0.4929, 0.9573], ["O", 0.5126, 0.8164, 0.9542], ["O", 0.9728, 0.9653, 0.4628], ["Si", 0.9614, 0.1526, 0.9139], ["Mg", 0.7746, 0.2824, 0.8505], ["O", 0.9605, 0.9062, 0.8516], ["O", 0.3175, 0.2083, 0.8761], ["Si", 0.2792, 0.7508, 0.7814], ["Si", 0.4424, 0.9308, 0.9313], ["O", 0.2606, 0.789, 0.6615], ["O", 0.8894, 0.4324, 0.5403], ["Mg", 0.5742, 0.9807, 0.7013], ["Mg", 0.2236, 0.8916, 0.565], ["Mg", 0.7882, 0.7832, 0.9446], ["O", 0.7047, 0.1572, 0.8064], ["O", 0.8893, 0.7195, 0.7327], ["O", 0.5322, 0.0818, 0.5664], ["O", 0.6106, 0.9784, 0.7608], ["O", 0.8143, 0.4498, 0.8211], ["O", 0.8926, 0.0266, 0.7697], ["O", 0.8907, 0.3896, 0.6215], ["Si", 0.5008, 0.6897, 0.7221], ["O", 0.8133, 0.9224, 0.6197], ["O", 0.876, 0.1414, 0.6527], ["Mg", 0.1737, 0.914, 0.6982], ["Si", 0.4147, 0.9034, 0.4847], ["O", 0.562, 0.7089, 0.6057], ["Si", 0.5267, 0.4148, 0.5132], ["Mg", 0.6142, 0.7744, 0.8459], ["O", 0.3212, 0.9675, 0.9586], ["O", 0.28, 0.4513, 0.9622], ["O", 0.2779, 0.5465, 0.6476], ["Si", 0.8117, 0.2536, 0.6269], ["O", 0.5738, 0.5991, 0.8527], ["O", 0.0376, 0.8627, 0.5637], ["O", 0.4853, 0.4695, 0.468], ["O", 0.4931, 0.5693, 0.9621], ["O", 0.7622, 0.7884, 0.4672], ["O", 0.6345, 0.312, 0.5078], ["Mg", 0.0728, 0.6279, 0.7371], ["Si", 0.8333, 0.161, 0.7766], ["O", 0.3481, 0.3336, 0.6818], ["O", 0.9877, 0.0277, 0.9361], ["Mg", 0.2695, 0.3711, 0.5045], ["O", 0.0634, 0.1774, 0.8771], ["O", 0.7823, 0.4952, 0.7171], ["Si", 0.684, 0.8203, 0.5093], ["O", 0.1976, 0.5204, 0.5135], ["Si", 0.9446, 0.5149, 0.8287], ["O", 0.7602, 0.9445, 0.6942], ["O", 0.9976, 0.9299, 0.6741], ["O", 0.1774, 0.7653, 0.8847], ["O", 0.6253, 0.6261, 0.431], ["Si", 0.1063, 0.5964, 0.4864], ["Mg", 0.1296, 0.628, 0.8535], ["O", 0.641, 0.6767, 0.741], ["O", 0.5661, 0.9727, 0.6351], ["O", 0.4707, 0.1545, 0.7972], ["Si", 0.4196, 0.4532, 0.9449], ["O", 0.6846, 0.6681, 0.9808], ["O", 0.3695, 0.8389, 0.4419], ["O", 0.7648, 0.8033, 0.8851], ["O", 0.1777, 0.1105, 0.8129], ["O", 0.7639, 0.8016, 0.8076], ["O", 0.9469, 0.6232, 0.5913], ["O", 0.7453, 0.9537, 0.9553], ["O", 0.3605, 0.9272, 0.599], ["Si", 0.6281, 0.6234, 0.572], ["O", 0.6969, 0.308, 0.6532], ["Si", 0.1897, 0.6675, 0.6453], ["Mg", 0.0015, 0.0611, 0.8204], ["Mg", 0.75, 0.4028, 0.7668], ["O", 0.7833, 0.1989, 0.5811], ["O", 0.1722, 0.688, 0.4534], ["Mg", 0.709, 0.0255, 0.5805], ["O", 0.4807, 0.0378, 0.4695], ["O", 0.4048, 0.86, 0.888], ["O", 0.4535, 0.559, 0.7019], ["Mg", 0.4776, 0.2211, 0.8997], ["Si", 0.4572, 0.0376, 0.6072], ["O", 0.6324, 0.1433, 0.9881], ["Si", 0.5915, 0.0562, 0.8027], ["O", 0.1756, 0.7897, 0.7474], ["Si", 0.8663, 0.9929, 0.6611], ["O", 0.7563, 0.9376, 0.5283], ["O", 0.3802, 0.1435, 0.6324], ["O", 0.0411, 0.5114, 0.7899], ["O", 0.2867, 0.2756, 0.4583], ["Si", 0.3691, 0.1817, 0.6812], ["O", 0.0223, 0.4797, 0.8712], ["O", 0.5485, 0.5301, 0.5441], ["O", 0.7648, 0.6737, 0.6679], ["O", 0.9905, 0.2701, 0.9482], ["O", 0.1267, 0.1208, 0.428], ["Si", 0.7698, 0.6421, 0.7182], ["Mg", 0.794, 0.2933, 0.5292], ["Mg", 0.2296, 0.4566, 0.7828], ["O", 0.3237, 0.3065, 0.7657], ["O", 0.7947, 0.243, 0.7377], ["Si", 0.8738, 0.4933, 0.5834], ["Mg", 0.9841, 0.4502, 0.9301], ["Mg", 0.0474, 0.8856, 0.9084], ["O", 0.6521, 0.1562, 0.4331], ["O", 0.3046, 0.9228, 0.5149], ["Mg", 0.6391, 0.258, 0.708], ["O", 0.0082, 0.5112, 0.462], ["O", 0.1711, 0.696, 0.5939], ["Mg", 0.4237, 0.797, 0.635], ["Mg", 0.2885, 0.1321, 0.7682], ["O", 0.2955, 0.8594, 0.8163], ["O", 0.413, 0.7362, 0.7588], ["O", 0.4803, 0.315, 0.9567], ["O", 0.967, 0.7713, 0.952], ["O", 0.417, 0.4553, 0.8956], ["Si", 0.2722, 0.8643, 0.866], ["Si", 0.5242, 0.4636, 0.859], ["Si", 0.4616, 0.3083, 0.7848], ["O", 0.2026, 0.9899, 0.8801], ["O", 0.7295, 0.533, 0.596], ["O", 0.5772, 0.3482, 0.7569], ["O", 0.2224, 0.5129, 0.7255], ["Mg", 0.9337, 0.8901, 0.5122], ["O", 0.1124, 0.6051, 0.9816], ["O", 0.5989, 0.9727, 0.8434], ["O", 0.607, 0.3397, 0.8698], ["Mg", 0.7472, 0.4829, 0.6569], ["O", 0.0266, 0.6866, 0.5177], ["Mg", 0.7835, 0.8907, 0.756], ["Mg", 0.9304, 0.7602, 0.6714], ["Mg", 0.6727, 0.8178, 0.6441], ["O", 0.9195, 0.2256, 0.8102], ["Si", 0.86, 0.7978, 0.845], ["Si", 0.2024, 0.1334, 0.8623], ["Si", 0.0433, 0.7133, 0.5672], ["Mg", 0.5035, 0.1713, 0.516], ["O", 0.52, 0.7984, 0.6876], ["O", 0.5024, 0.1481, 0.7011], ["O", 0.418, 0.3273, 0.5304], ["O", 0.5231, 0.0494, 0.9193], ["O", 0.8499, 0.3459, 0.4355], ["O", 0.5375, 0.8315, 0.5018], ["Mg", 0.6998, 0.0136, 0.8987], ["O", 0.8236, 0.164, 0.8942], ["Si", 0.3235, 0.4807, 0.691]]}, "structure_after_r2scan": {"lattice_angstrom": [[10.88, 0.0, 0.0], [0.0, 10.88, 0.0], [0.0, 0.0, 32.444]], "sites_fractional": [["Si", 0.0204, 0.0147, 0.4203], ["Si", 0.2257, 0.2236, 0.4172], ["Si", 0.9524, 0.451, 0.4195], ["Si", 0.253, 0.7551, 0.4192], ["Si", 0.5404, 0.0572, 0.4204], ["Si", 0.7517, 0.2508, 0.4089], ["Si", 0.5191, 0.5181, 0.4228], ["Si", 0.7225, 0.7288, 0.4216], ["Si", 0.1134, 0.3673, 0.3782], ["Si", 0.3792, 0.1302, 0.3772], ["Si", 0.1265, 0.8756, 0.3775], ["Si", 0.3706, 0.6178, 0.3804], ["Si", 0.619, 0.3824, 0.3759], ["Si", 0.8803, 0.1161, 0.3752], ["Si", 0.6227, 0.8824, 0.3824], ["Si", 0.8694, 0.6201, 0.3813], ["Si", 0.9978, 0.2462, 0.3336], ["Si", 0.2539, 0.9993, 0.3355], ["Si", 0.9987, 0.7466, 0.3374], ["Si", 0.2447, 0.4958, 0.337], ["Si", 0.4988, 0.2534, 0.3343], ["Si", 0.7482, 0.9955, 0.3356], ["Si", 0.4972, 0.751, 0.3382], ["Si", 0.7489, 0.5034, 0.3349], ["Si", 0.125, 0.125, 0.2934], ["Si", 0.375, 0.375, 0.2934], ["Si", 0.125, 0.625, 0.2934], ["Si", 0.375, 0.875, 0.2934], ["Si", 0.625, 0.125, 0.2934], ["Si", 0.875, 0.375, 0.2934], ["Si", 0.625, 0.625, 0.2934], ["Si", 0.875, 0.875, 0.2934], ["Si", 0.0, 0.0, 0.2515], ["Si", 0.25, 0.25, 0.2515], ["Si", 0.0, 0.5, 0.2515], ["Si", 0.25, 0.75, 0.2515], ["Si", 0.5, 0.0, 0.2515], ["Si", 0.75, 0.25, 0.2515], ["Si", 0.5, 0.5, 0.2515], ["Si", 0.75, 0.75, 0.2515], ["Si", 0.125, 0.375, 0.2096], ["Si", 0.375, 0.125, 0.2096], ["Si", 0.125, 0.875, 0.2096], ["Si", 0.375, 0.625, 0.2096], ["Si", 0.625, 0.375, 0.2096], ["Si", 0.875, 0.125, 0.2096], ["Si", 0.625, 0.875, 0.2096], ["Si", 0.875, 0.625, 0.2096], ["Si", 0.0, 0.25, 0.1677], ["Si", 0.25, 0.0, 0.1677], ["Si", 0.0, 0.75, 0.1677], ["Si", 0.25, 0.5, 0.1677], ["Si", 0.5, 0.25, 0.1677], ["Si", 0.75, 0.0, 0.1677], ["Si", 0.5, 0.75, 0.1677], ["Si", 0.75, 0.5, 0.1677], ["Si", 0.125, 0.125, 0.1258], ["Si", 0.375, 0.375, 0.1258], ["Si", 0.125, 0.625, 0.1258], ["Si", 0.375, 0.875, 0.1258], ["Si", 0.625, 0.125, 0.1258], ["Si", 0.875, 0.375, 0.1258], ["Si", 0.625, 0.625, 0.1258], ["Si", 0.875, 0.875, 0.1258], ["Si", 0.0007, 0.9964, 0.0819], ["Si", 0.2509, 0.2506, 0.0836], ["Si", 0.0005, 0.4974, 0.0849], ["Si", 0.2518, 0.753, 0.083], ["Si", 0.5016, 0.9972, 0.0843], ["Si", 0.7559, 0.2517, 0.0813], ["Si", 0.4997, 0.5018, 0.0829], ["Si", 0.7492, 0.7553, 0.0842], ["Si", 0.1185, 0.3701, 0.0417], ["Si", 0.3851, 0.1313, 0.0428], ["Si", 0.1306, 0.8756, 0.0382], ["Si", 0.3774, 0.6311, 0.0407], ["Si", 0.6385, 0.3926, 0.0399], ["Si", 0.8765, 0.1174, 0.0375], ["Si", 0.6147, 0.8665, 0.0412], ["Si", 0.8853, 0.6333, 0.0453], ["Si", 0.0326, 0.2153, 0.9979], ["Si", 0.2494, 0.0214, 0.0011], ["Si", 0.0236, 0.7249, 0.998], ["Si", 0.2245, 0.5194, 0.0054], ["Si", 0.5308, 0.2443, 0.0034], ["Si", 0.7156, 0.0164, 0.0005], ["Si", 0.5302, 0.7008, 0.9911], ["Si", 0.7608, 0.5342, 0.9983], ["O", 0.4487, 0.4059, 0.8224], ["O", 0.6941, 0.6988, 0.5407], ["O", 0.1544, 0.1321, 0.9872], ["O", 0.2274, 0.6138, 0.8074], ["O", 0.2609, 0.0862, 0.7078], ["O", 0.9311, 0.6587, 0.8415], ["O", 0.0506, 0.6469, 0.6718], ["O", 0.8314, 0.487, 0.9581], ["O", 0.5077, 0.8064, 0.9552], ["O", 0.9692, 0.9644, 0.4628], ["Si", 0.9569, 0.14, 0.9156], ["Mg", 0.7686, 0.2735, 0.8523], ["O", 0.9558, 0.8964, 0.8528], ["O", 0.3116, 0.1982, 0.8778], ["Si", 0.2646, 0.7382, 0.7827], ["Si", 0.4369, 0.9211, 0.9333], ["O", 0.2461, 0.7824, 0.6618], ["O", 0.8776, 0.4304, 0.5411], ["Mg", 0.5592, 0.973, 0.703], ["Mg", 0.2102, 0.8978, 0.5614], ["Mg", 0.7837, 0.7782, 0.9467], ["O", 0.6963, 0.152, 0.8077], ["O", 0.8744, 0.7161, 0.7325], ["O", 0.5215, 0.0781, 0.5676], ["O", 0.6004, 0.972, 0.7622], ["O", 0.8002, 0.4415, 0.8219], ["O", 0.8831, 0.0204, 0.7713], ["O", 0.8772, 0.3884, 0.6224], ["Si", 0.4862, 0.6819, 0.7229], ["O", 0.7965, 0.9209, 0.6202], ["O", 0.8629, 0.139, 0.6535], ["Mg", 0.1585, 0.9054, 0.6986], ["Si", 0.4104, 0.9051, 0.4833], ["O", 0.5471, 0.706, 0.6061], ["Si", 0.5139, 0.4103, 0.5143], ["Mg", 0.6081, 0.7668, 0.848], ["O", 0.3153, 0.9579, 0.9604], ["O", 0.2796, 0.4516, 0.9637], ["O", 0.2633, 0.5396, 0.6482], ["Si", 0.7995, 0.2512, 0.6271], ["O", 0.5764, 0.5908, 0.8557], ["O", 0.028, 0.8579, 0.5622], ["O", 0.4765, 0.4675, 0.4689], ["O", 0.4962, 0.5631, 0.9662], ["O", 0.7611, 0.7819, 0.4687], ["O", 0.6212, 0.3076, 0.5099], ["Mg", 0.0562, 0.6233, 0.7364], ["Si", 0.8254, 0.1556, 0.778], ["O", 0.3356, 0.3277, 0.6838], ["O", 0.9845, 0.0164, 0.9381], ["Mg", 0.2638, 0.38, 0.5016], ["O", 0.058, 0.1656, 0.8784], ["O", 0.7688, 0.4906, 0.7171], ["Si", 0.6743, 0.8136, 0.5092], ["O", 0.1958, 0.5299, 0.5145], ["Si", 0.9308, 0.5075, 0.828], ["O", 0.7461, 0.9409, 0.6948], ["O", 0.9824, 0.9249, 0.6744], ["O", 0.1719, 0.7535, 0.8871], ["O", 0.6205, 0.6245, 0.4342], ["Si", 0.1004, 0.597, 0.486], ["Mg", 0.1202, 0.6161, 0.8568], ["O", 0.6271, 0.6706, 0.7414], ["O", 0.5428, 0.9631, 0.6369], ["O", 0.4626, 0.149, 0.7979], ["Si", 0.4206, 0.451, 0.9478], ["O", 0.6841, 0.6646, 0.9836], ["O", 0.3606, 0.8374, 0.4423], ["O", 0.7591, 0.7977, 0.8868], ["O", 0.1712, 0.0998, 0.8142], ["O", 0.7567, 0.7951, 0.8089], ["O", 0.9298, 0.6237, 0.5912], ["O", 0.7416, 0.9493, 0.9568], ["O", 0.3399, 0.9283, 0.5993], ["Si", 0.6121, 0.6191, 0.5725], ["O", 0.6839, 0.3029, 0.6536], ["Si", 0.1754, 0.6607, 0.6453], ["Mg", 0.9936, 0.0533, 0.8222], ["Mg", 0.7355, 0.3983, 0.7673], ["O", 0.7745, 0.1959, 0.5812], ["O", 0.1611, 0.6926, 0.4536], ["Mg", 0.7013, 0.023, 0.5785], ["O", 0.4794, 0.037, 0.4687], ["O", 0.399, 0.8511, 0.8897], ["O", 0.4397, 0.5513, 0.7026], ["Mg", 0.471, 0.2137, 0.9029], ["Si", 0.4422, 0.0342, 0.6075], ["O", 0.6302, 0.1397, 0.9895], ["Si", 0.583, 0.0506, 0.804], ["O", 0.1621, 0.7811, 0.7488], ["Si", 0.8516, 0.9899, 0.6615], ["O", 0.7476, 0.9289, 0.5289], ["O", 0.3689, 0.1426, 0.6328], ["O", 0.0189, 0.5031, 0.7871], ["O", 0.2842, 0.2717, 0.4589], ["Si", 0.3585, 0.1765, 0.6819], ["O", 0.011, 0.4665, 0.8697], ["O", 0.5306, 0.5243, 0.5462], ["O", 0.7485, 0.6695, 0.668], ["O", 0.9842, 0.2588, 0.9494], ["O", 0.1244, 0.1192, 0.4298], ["Si", 0.7556, 0.6375, 0.7182], ["Mg", 0.7831, 0.2916, 0.5288], ["Mg", 0.2013, 0.4463, 0.7816], ["O", 0.3117, 0.3046, 0.7703], ["O", 0.785, 0.238, 0.7395], ["Si", 0.8589, 0.4919, 0.584], ["Mg", 0.9668, 0.4316, 0.928], ["Mg", 0.0432, 0.8744, 0.9105], ["O", 0.6517, 0.156, 0.4333], ["O", 0.3052, 0.935, 0.5148], ["Mg", 0.6295, 0.2499, 0.7087], ["O", 0.0104, 0.5021, 0.4625], ["O", 0.1554, 0.686, 0.5945], ["Mg", 0.4088, 0.7982, 0.6352], ["Mg", 0.2805, 0.1283, 0.7693], ["O", 0.2857, 0.8439, 0.8182], ["O", 0.3986, 0.723, 0.7603], ["O", 0.4764, 0.31, 0.9592], ["O", 0.9626, 0.7633, 0.9539], ["O", 0.4172, 0.4517, 0.8984], ["Si", 0.266, 0.8523, 0.8679], ["Si", 0.5263, 0.4553, 0.8626], ["Si", 0.4529, 0.304, 0.7867], ["O", 0.1972, 0.9788, 0.8814], ["O", 0.7142, 0.5295, 0.5968], ["O", 0.564, 0.3417, 0.7564], ["O", 0.2061, 0.5058, 0.7254], ["Mg", 0.9207, 0.8717, 0.5077], ["O", 0.1189, 0.6116, 0.9854], ["O", 0.5917, 0.9676, 0.8447], ["O", 0.6064, 0.3307, 0.8748], ["Mg", 0.7301, 0.4783, 0.6572], ["O", 0.0126, 0.681, 0.5173], ["Mg", 0.7741, 0.8844, 0.757], ["Mg", 0.9144, 0.7553, 0.6697], ["Mg", 0.6564, 0.8146, 0.6442], ["O", 0.9121, 0.2186, 0.8119], ["Si", 0.8527, 0.7905, 0.8464], ["Si", 0.1973, 0.1221, 0.8636], ["Si", 0.0314, 0.7088, 0.5669], ["Mg", 0.4838, 0.1678, 0.5164], ["O", 0.5026, 0.7915, 0.689], ["O", 0.4914, 0.1417, 0.7018], ["O", 0.4029, 0.3251, 0.5311], ["O", 0.5169, 0.0406, 0.9215], ["O", 0.8479, 0.3452, 0.4356], ["O", 0.5292, 0.8273, 0.5008], ["Mg", 0.6927, 0.0056, 0.9007], ["O", 0.8201, 0.1528, 0.8954], ["Si", 0.3094, 0.4748, 0.6915]]}, "definitions": "The barrier for holes is the channel's valence edge less the insulator's, and that for electrons is the insulator's conduction edge less the channel's. By our own rule, the glass's valence edge passes over one filled level for every 20 anions, which in oxides usually puts it 0.2 to 0.7 eV under the highest, and with nitrogen can put it further. Its conduction edge passes over up to as many empty levels that are spread over fewer than ten atoms.", "run_times": ["r²SCAN and HSE06 on the channel's crystal in our DFT code (8 atoms): 26 s on 16 vCPUs (Intel Xeon).", "melt, quench and vibrations of the glass with PET-MAD, 6 runs (120 atoms): 3,242 to 4,259 s each on 4 vCPUs (AMD EPYC).", "r²SCAN relaxation of the glass in our DFT code, 6 runs (120 atoms): 161 to 710 s each on 16 vCPUs (Intel Xeon).", "levels of the glass in our DFT code, once with HSE06 and twice with dielectric-dependent PBE0, 6 runs (120 atoms): 285 to 844 s each on 16 vCPUs (AMD EPYC, Intel Xeon).", "melt and quench of the insulator on the channel with PET-MAD, 10 runs (239 atoms): 535 to 1,607 s each on 16 vCPUs (AMD EPYC, Intel Xeon).", "r²SCAN relaxation of the stack in our DFT code, 10 runs (239 atoms): 102 to 289 s each on 16 vCPUs (AMD EPYC, Intel Xeon)."]}